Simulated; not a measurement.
{"formula": "NaPuO(PO4)", "space_group": "C2/c", "property": "electric field gradients and quadrupole couplings", "method": {"name": "r²SCAN+U (U = 1 eV on Pu)", "program": "dft", "known_error": "In our tests on 74 crystals, none a known magnet or with a U, 83 quadrupole couplings lay typically 10% from the measured ones, but small ones can be far off, and in four salts with nearly degenerate d orbitals Fe's Mössbauer splittings were mostly 1.6 to 3 times too large."}, "notes": ["The gradients are for atoms at rest. Vzz is the tensor's principal value of largest size. A coupling is the size of eQVzz/h, for the isotope's tabulated quadrupole moment Q (Stone, IAEA, INDC(NDS)-0833, 2021). A site's number counts its element's sites in the structure's order.", "Spin–orbit coupling is left out, which can move the gradients at and beside Pu. In our tests it moved some heavy elements' by next to nothing, and Bi's in Bi₂Se₃ by over half.", "The gradients are those of the magnetic state, whose order, uneven filling of the orbitals or slight distortion can give a site a gradient or an asymmetry that the structure's symmetry forbids. Where it makes a site's atoms differ, the largest is given. An NQR line leaves out the hyperfine field of that order, which would split it.", "The remaining notes are on the crystal's structure and ground state.", "r²SCAN+U can choose the wrong magnetic order, or give one to a crystal that really has none."], "caution": "Some of these results are doubtful; see the notes after them.", "structure": {"cell": {"a": 7.306, "b": 9.034, "c": 7.762, "beta": 115.09}, "sites": [["Na", "4e", 0, 0.3374, 0.25], ["Pu", "4a", 0, 0, 0], ["P", "4e", 0, 0.6701, 0.25], ["O", "4e", 0, 0.0876, 0.25], ["O", "8f", 0.085, 0.2314, 0.6381], ["O", "8f", 0.1658, 0.4329, 0.8883]], "relaxed_in": "r²SCAN+U (U = 1 eV on Pu)", "starting_structure": "a calculated one from the Alexandria database"}, "values": {"sites": {"Na": {"Vzz_1e21_V_per_m2": -2.16, "asymmetry": 0.37, "Vzz_axis": "along b (towards a neighbouring O)", "isotope": "23Na", "quadrupole_coupling_size_MHz": 5.43, "highest_NQR_line_MHz": 2.77}, "Pu": {"Vzz_1e21_V_per_m2": null}, "P": {"Vzz_1e21_V_per_m2": -0.41, "asymmetry": 0.52}, "O1": {"Vzz_1e21_V_per_m2": -2.23, "asymmetry": 0.6, "isotope": "17O", "quadrupole_coupling_size_MHz": 1.38, "highest_NQR_line_MHz": 0.391}, "O2": {"Vzz_1e21_V_per_m2": 8.66, "asymmetry": 0.15, "isotope": "17O", "quadrupole_coupling_size_MHz": 5.36, "highest_NQR_line_MHz": 1.6}, "O3": {"Vzz_1e21_V_per_m2": 8.79, "asymmetry": 0.14, "isotope": "17O", "quadrupole_coupling_size_MHz": 5.44, "highest_NQR_line_MHz": 1.63}}}, "ground_state": {"method": "r²SCAN+U", "program": "dft", "energy_above_hull_meV_per_atom": 36, "magnetic_order": "ferromagnetic", "kind_of_order_is_decided_in_this_method": false}, "notes_on_the_results": {"notes": ["In 10²¹ V/m², Vzz comes out as −25.1 (asymmetry 0.99) at Pu. That isn't given as a value, since the f shell may be partly filled, and this calculation can't be relied on for which of its orbitals are filled.", "Where the asymmetry is near 1, Vzz's sign and axis say little.", "The remaining notes are on the crystal's structure and ground state.", "The ground state's moments on plutonium are the spins alone, without the orbital moments that spin–orbit coupling brings. The real moments on plutonium, and their order, may be quite different, or they may vanish.", "The magnetic order is undecided, since the lowest states are too close to rank with confidence.", "The electrons with a U may settle in several states, and this is the lowest that a search found in this cell."]}, "run_times": {"this_property": ["r²SCAN+U single point with electric field gradients (16 atoms, 192 k-points, spin-polarised): 55 s on 16 vCPUs (Intel Xeon)."]}}